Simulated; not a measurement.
{"formula": "Ir2ZnSi", "space_group": "Cmcm", "property": "relaxed structure and formation energy", "method": {"name": "r²SCAN", "program": "our DFT code", "known_error": "On alloys and other crystals with few anions or none in our tests, it missed measured formation enthalpies by 0.05 eV per atom and volumes by 1.5% on average. Its competing phases and elements may have used any of our builds. Put on one zero, their energies agreed within 0.13 meV per atom in nine of ten, but about one magnetic run in fifty ended in another state."}, "notes": ["A learned potential took the relaxation's first steps, and DFT finished it. No distortion of lower symmetry was looked for, except any that an order of spins or orbitals brings, so the crystal may be unstable against one.", "The values with spin–orbit coupling rest on a further run, with no atom moved. All the others leave it out. In our tests on six compounds, our DFT code and VASP differed by 0.01 eV per atom on average in the coupling's effect on the formation energy.", "The hull is built from a list of measured and predicted phases of these elements, in the same method. Most of those were relaxed by a learned potential and then loosely by DFT, which in a few left the potential's cell as it was.", "In our tests the cohesive energies of 22 transition metals missed by 0.4 eV per atom on average, and a compound carries its elements' errors in proportion.", "The states at the Fermi level are averaged over about 0.1 eV.", "The formation energy is relative to fcc Ir, hcp Zn and diamond Si."], "values": {"formation_energy_eV_per_atom": -0.455, "energy_above_hull_meV_per_atom": 84, "cohesive_energy_eV_per_atom": 5.55, "band_gap_eV": 0.0, "states_at_fermi_level_per_eV_per_atom": 0.45, "unenhanced_sommerfeld_coefficient_mJ_per_K2_per_mol_of_atoms": 1.05, "density_g_per_cm3": 14.48, "volume_Å3_per_atom": 13.7, "magnetic_order": "none", "formation_energy_with_spin_orbit_eV_per_atom": -0.429, "band_gap_with_spin_orbit_eV": 0.0, "states_at_fermi_level_with_spin_orbit_per_eV_per_atom": 0.45, "dimensions_of_bonding": 3, "is_polar": false, "nearest_neighbours_Å": {"Ir–Si": 2.39, "Ir–Zn": 2.7}, "neighbours": {"Ir": "3 Si (1 at 2.39 and 2 at 2.44 Å), 4 Zn (2 at 2.70 and 2 at 2.71 Å) and 5 Ir (1 at 2.83, 2 at 2.91 and 2 at 2.93 Å)", "Zn": "8 Ir (4 at 2.70 and 4 at 2.71 Å), 3 Si (1 at 2.77 and 2 at 2.93 Å) and 2 Zn at 2.91 Å", "Si": "6 Ir (2 at 2.39 and 4 at 2.44 Å), 3 Zn (1 at 2.77 and 2 at 2.93 Å) and 2 Si at 2.91 Å"}, "lowest_mixture_of_other_formulas": [{"formula": "Ir3Si2", "space_group": "P-3m1", "share_of_atoms": 0.568, "formation_energy_eV_per_atom": -0.68, "structure_is_by_analogy": true}, {"formula": "Ir4Zn9", "space_group": "I4/mmm", "share_of_atoms": 0.295, "formation_energy_eV_per_atom": -0.305, "structure_is_from": "our own calculations"}, {"formula": "Ir3Zn2Si", "space_group": "Cmmm", "share_of_atoms": 0.136, "formation_energy_eV_per_atom": -0.459, "structure_is_from": "Alexandria"}], "energy_above_that_mixture_meV_per_atom": 84}, "structure": {"cell": {"a": 2.908, "b": 10.643, "c": 7.085}, "sites": [["Ir", "8f", 0, 0.1317, 0.025], ["Zn", "4c", 0, 0.4776, 0.25], ["Si", "4c", 0, 0.7383, 0.25]], "relaxed_in": "r²SCAN", "before_relaxation": {"source": "a calculated one from the Alexandria database", "space_group": "Cmcm", "cell": {"a": 2.935, "b": 10.763, "c": 7.137}, "sites": [["Ir", "8f", 0, 0.132, 0.0269], ["Zn", "4c", 0, 0.4762, 0.25], ["Si", "4c", 0, 0.7397, 0.25]]}}, "repeats": [{"of": "relaxation and ground state", "report": ["VASP relaxed Ir₂ZnSi again in r²SCAN, from our DFT code's structure but with its own starting spins, with VASP's own PAW files and energies of the elements. Our DFT code's values are in brackets.", "It has space group Cmcm, with a = 2.907 Å (2.908 Å), b = 10.627 Å (10.643 Å), c = 7.099 Å (7.085 Å), and no atom shifted by more than 0.004 Å within the cell.", "Formation energy: −0.452 eV per atom (−0.455).", "Volume: 13.70 Å³ per atom (13.70).", "Gap: 0.00 eV (0.00)."], "run_times": {"this_calculation": ["The learned potential PET-OMat, finite-difference Hessian to precondition DFT's relaxation, 3 runs (8 atoms): 10 to 12 s each on 4 vCPUs, summing to 32 s."]}}], "notes_on_the_results": {"notes": ["Another structure of this formula, one from Alexandria in space group P4/mmm, lies 40 meV per atom below the crystal. That structure has a formation energy of −0.494 eV per atom and 13.3 Å³ per atom, and is listed with 4 atoms in its primitive cell. On its own mesh of k-points, that structure's gap is zero in r²SCAN.", "No lower state came from starting with parallel or opposed spins."]}, "run_times": {"relaxation_and_ground_state": ["The learned potential PET-MAD, first guess at the structure, which DFT may not use (8 atoms): 14 s on 4 vCPUs (Intel Xeon).", "Our DFT code, r²SCAN single point, 9 runs (8 atoms): from 5 s (288 k-points, light settings) to 17 s (288 k-points, spin-polarised, light settings) on 4 vCPUs (Intel Xeon), summing to 1.8 min.", "Our DFT code, r²SCAN single point, 2 runs (16 atoms, 144 k-points, spin-polarised, light settings): 7 to 14 s each on 16 vCPUs.", "Our DFT code, r²SCAN relaxation, 2 runs (8 atoms): 10 s (432 k-points, 6 steps) and 11 s (864 k-points, 5 steps) on 16 vCPUs (Intel Xeon).", "Our DFT code, r²SCAN single point with band energies (8 atoms, 432 k-points, bands at 355 k-points): 10 s on 16 vCPUs (Intel Xeon).", "Our DFT code, r²SCAN single point with density of states (8 atoms, 192 k-points, 1,536-point k-mesh for the density of states): 15 s on 4 vCPUs (Intel Xeon).", "Our DFT code, r²SCAN+SOC single point with density of states (8 atoms, 192 k-points, 1,536-point k-mesh for the density of states): 28 s on 16 vCPUs (Intel Xeon).", "Together these used 31 vCPU-minutes."]}}